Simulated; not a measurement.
{"formula": "Sc3Ni20P6", "space_group": "Fm-3m", "property": "plasma frequency and Fermi velocity", "method": {"name": "r²SCAN", "program": "The DFT code and BoltzTraP2 26.3.1", "known_error": "In our tests on 28 metals, its plasma frequencies missed the measured ones by 13% in the median and were mostly too high, most of all in the magnets Fe and FeSn, at 1.7 and 2.6 times the measured."}, "notes": ["BoltzTraP2 interpolated the bands from 72 irreducible k-points. The sums over the Fermi surface are at 300 K, without spin–orbit coupling. The plasma frequency is Drude's, unscreened. All electrons are taken to have one mean free path λ, which isn't calculated. Correlations that make electrons heavier are left out."], "structure": {"cell": {"a": 11.051}, "sites": [["Sc", "4a", 0, 0, 0], ["Sc", "8c", 0.25, 0.25, 0.25], ["Ni", "32f", 0.3846, 0.3846, 0.3846], ["Ni", "48h", 0, 0.1756, 0.1756], ["P", "24e", 0.2618, 0, 0]], "relaxed_in": "r²SCAN", "starting_structure": "a calculated one from the Alexandria database"}, "values": {"plasma_frequency_eV": 2.02, "rms_fermi_velocity_1e5_m_per_s": 2.07, "resistivity_times_mean_free_path_1e-16_ohm_m2": 26.4}, "ground_state": {"method": "r²SCAN", "program": "dft", "energy_above_hull_meV_per_atom": 11, "magnetic_order": "none"}, "notes_on_the_results": {"notes": ["On their own k-mesh, these sums have 0.42 states per eV and atom at the Fermi level."]}, "run_times": {"this_property": ["r²SCAN single point with band energies, 5 runs (29 atoms, 5×5×5 k-mesh): from 8 s (bands at 35 k-points) to 2.2 min (bands at 320 k-points) on 16 vCPUs, summing to 5.2 min.", "BoltzTraP2, band interpolation and Boltzmann transport, 3 runs (29 atoms, 9 bands): from 3 s (72 irreducible k-points) to 5 s (16 irreducible k-points) on 4 vCPUs, summing to 12 s.", "Together these used 84 vCPU-minutes."]}}